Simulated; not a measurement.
{"formula": "Tm2CdS4", "space_group": "Fd-3m", "property": "relaxed structure and ground state", "method": {"name": "revPBE", "program": "our DFT code", "in_general": "The crystal is relaxed with density functional theory in our DFT code, a plane-wave PAW code, using revPBE, a GGA functional, with spin. DFT starts from a learned potential's guess (PET-MAD or PET-OMat) where that lies near the starting structure, and from the starting structure too where the guess goes far. A few collinear magnetic orders are tried wherever a moment survives, and the relaxation keeps the starting symmetry unless such an order lowers it. All this is at 0 K, for perfectly ordered crystals, without zero-point energy, spin–orbit coupling, a Hubbard U or long-range dispersion forces.", "caveats": ["Tm's empty 4f level may really lie below the conduction band, and narrow the gap.", "Holding 4f in the core can leave false steps in formation energy against La and Lu, which keep it in the valence. We haven't measured them in revPBE. A frozen 4f shell overstates the lanthanides' contraction. In our r²SCAN tests against measured cells, insulators' volumes were typically 2% too large with Pr or Nd and 1 to 2% too small with Dy to Tm, against 0.5% too large with Y, La or Lu.", "Our PAW files hold the 4f electrons of Tm in the core, as those of a trivalent ion, so its 4f moments and levels are left out unless a method treats that shell by name."]}, "notes": ["Tm is calculated as trivalent, with its 4f electrons held in the core, so their moment and levels are left out. Its PAW file is pslibrary's, regenerated by Quantum ESPRESSO 7.5's atomic code with an added f projector that was set by agreement with VASP."], "structure": {"origin_choice": 2, "cell": {"a": 11.271}, "sites": [["Tm", "16c", 0, 0, 0], ["Cd", "8b", 0.375, 0.375, 0.375], ["S", "32e", 0.2415, 0.2415, 0.2415]], "relaxed_in": "revPBE", "starting_structure": "a calculated one from the Materials Project", "before_relaxation": {"space_group": "Fd-3m", "origin_choice": 2, "cell": {"a": 11.115}, "sites": [["Tm", "16c", 0, 0, 0], ["Cd", "8b", 0.375, 0.375, 0.375], ["S", "32e", 0.242, 0.242, 0.242]]}}, "values": {"volume_Å3_per_atom": 25.57, "density_g_per_cm3": 5.37, "formation_energy_eV_per_atom": -1.65, "band_gap_eV": 1.26, "least_direct_gap_eV": 1.26, "magnetic_order_without_4f_moments": "none"}, "notes_on_the_results": {"notes": ["Relaxed Tm₂CdS₄: space group Fd-3m, 14 atoms in the primitive cell, 25.57 Å³ per atom, 5.37 g/cm³", "Neighbours: Tm has 6 S at 2.73 Å [TmS₆ octahedron, angles 86 to 94°]. Cd has 4 S at 2.61 Å [CdS₄ tetrahedron]. S has 1 Cd at 2.61 Å and 3 Tm at 2.73 Å. The shortest Tm–Tm distance is 3.98 Å.", "Formation energy: −1.650 eV per atom, from hcp Tm (space group P6_3/mmc), hcp Cd (space group P6_3/mmc) and orthorhombic S₈ (space group Fddd).", "Holding 4f in the core can leave false steps in formation energy against La and Lu, which keep it in the valence. We haven't measured them in revPBE. A frozen 4f shell overstates the lanthanides' contraction. In our r²SCAN tests against measured cells, insulators' volumes were typically 2% too large with Pr or Nd and 1 to 2% too small with Dy to Tm, against 0.5% too large with Y, La or Lu. Tm's empty 4f level may really lie below the conduction band, and narrow the gap.", "Magnetism: no moments survive from a start with parallel spins. Tm's 4f moment is left out, since its 4f electrons are held in the core.", "Band gap (revPBE): 1.26 eV, direct, at Γ."]}, "run_times": {"this_calculation": ["The learned potential PET-OMat, first guess at the structure, which DFT may not use (14 atoms): 7 s on 4 vCPUs (AMD EPYC).", "Our DFT code, revPBE single point, 2 runs (14 atoms): 4 s (5×5×5 k-mesh) and 8 s (3×3×3 k-mesh, spin-polarised) on 4 vCPUs (AMD EPYC).", "Our DFT code, revPBE relaxation (14 atoms, 3×3×3 k-mesh, 8 steps): 18 s on 4 vCPUs (AMD EPYC).", "Our DFT code, revPBE single point with band energies, 2 runs (14 atoms, 3×3×3 k-mesh): 3 s (bands at 2 k-points) and 7 s (bands at 20 k-points) on 4 vCPUs (AMD EPYC).", "Together these used 3.1 vCPU-minutes."]}}